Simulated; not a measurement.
{"material": "amorphous Sn₅₀Ge₃₀W₂₀ oxide", "nominal_atomic_percent": {"Ge": 9.38, "O": 68.75, "Sn": 15.62, "W": 6.25}, "how_its_cells_were_made": "The learned potential PET-MAD-S 1.6 cooled 6 melts of about 100 atoms (starting temperature 3600 to 4100 K) at 80 to 90 K/ps, with its pressure corrected to DFT's, to 45% of their starting temperature, and then to 300 K in a few ps. VASP, in r²SCAN+rVV10 without spin, then relaxed each glass's atoms and volume at 0 K. Springs kept the hot anions from pairing. So fast a quench leaves more disorder than a real glass has, and the composition may really crystallise or unmix.", "cell": "Number 4 of 6. One cell's values scatter about the glass's.", "atoms_in_the_cell": {"Ge": 10, "O": 70, "Sn": 16, "W": 6}, "structure": {"method": "A learned potential's quench, last relaxed in r²SCAN+rVV10 by our DFT code.", "cubic_cell_side_angstrom": 11.77, "positions_angstrom": {"Ge": [[9.8, 10.43, 7.52], [0.92, 9.44, 2.72], [8.9, 9.8, 10.28], [10.22, 1.18, 3.27], [1.02, 7.89, 5.37], [5.64, 10.38, 2.74], [2.57, 11.68, 2.31], [0.78, 2.04, 10.71], [6.23, 8.77, 5.58], [2.57, 6.67, 2.91]], "O": [[7.27, 7.45, 6.0], [0.73, 0.42, 11.25], [0.23, 7.23, 6.75], [4.96, 9.0, 1.67], [10.5, 2.78, 2.63], [6.37, 3.9, 11.13], [10.38, 5.93, 3.08], [6.46, 4.43, 5.25], [4.03, 8.64, 10.92], [7.61, 6.39, 3.15], [4.0, 1.61, 9.6], [4.24, 6.73, 3.32], [4.49, 6.03, 10.18], [5.17, 1.8, 0.54], [2.06, 1.53, 2.02], [4.03, 10.97, 5.59], [0.3, 9.17, 10.64], [8.93, 8.9, 7.53], [8.6, 8.36, 1.93], [6.6, 1.5, 5.66], [1.66, 10.52, 1.28], [9.84, 10.83, 9.24], [8.87, 10.33, 3.99], [7.18, 9.8, 10.19], [6.86, 1.08, 10.01], [4.71, 8.27, 6.24], [6.58, 7.61, 0.24], [10.77, 7.31, 0.82], [4.89, 11.08, 11.11], [0.03, 4.46, 5.57], [4.2, 1.58, 6.92], [1.14, 3.66, 3.28], [9.89, 0.33, 1.81], [9.13, 5.93, 6.79], [11.38, 10.18, 6.87], [7.03, 2.9, 2.53], [6.14, 8.87, 3.79], [1.64, 6.81, 10.5], [6.13, 11.58, 3.98], [1.89, 8.1, 2.16], [1.75, 6.58, 4.48], [11.2, 3.95, 8.26], [3.94, 1.66, 4.19], [8.76, 4.44, 9.8], [11.24, 5.32, 11.1], [1.79, 10.8, 3.7], [7.05, 6.61, 9.23], [9.04, 4.2, 4.66], [9.41, 8.09, 10.2], [9.07, 11.76, 6.71], [0.09, 8.92, 4.26], [1.61, 0.64, 6.54], [3.16, 7.92, 8.33], [6.7, 10.28, 6.29], [11.14, 9.77, 1.93], [5.59, 5.56, 1.18], [9.57, 10.37, 0.03], [10.61, 6.34, 8.9], [10.85, 2.6, 10.66], [1.92, 9.29, 5.97], [1.55, 3.2, 0.08], [11.43, 0.6, 4.35], [3.27, 10.84, 8.5], [6.97, 10.56, 1.48], [4.25, 11.41, 2.26], [2.17, 5.39, 1.74], [8.5, 5.75, 0.59], [1.41, 2.1, 9.11], [3.91, 3.49, 2.14], [8.73, 1.38, 4.25]], "Sn": [[11.38, 7.33, 10.64], [7.84, 5.81, 5.11], [2.71, 0.95, 8.14], [7.43, 2.92, 4.42], [6.53, 5.84, 10.98], [0.66, 11.09, 5.49], [11.65, 10.59, 0.14], [5.88, 7.22, 2.31], [5.88, 9.45, 11.66], [5.77, 3.57, 1.24], [8.98, 10.33, 2.04], [11.08, 5.52, 7.01], [10.97, 4.18, 3.87], [7.86, 11.51, 5.2], [3.55, 9.57, 7.07], [8.71, 7.18, 8.41]], "W": [[10.45, 4.23, 9.9], [2.16, 3.47, 1.83], [5.3, 1.01, 10.69], [4.8, 0.82, 5.39], [9.35, 6.73, 1.76], [3.3, 7.33, 10.0]]}}, "density": {"method": "The volume that VASP's r²SCAN+rVV10 gave after the learned potential's quench.", "known_error": "It was 4% from the measured density (root mean square) in 45 oxide glasses and dense films.", "g_per_cm3": 4.94}, "thermal_conductivity": {"method": "Calculated by the harmonic theory of Allen and Feldman, in r²SCAN+rVV10 without spin, by our plane-wave PAW DFT code. That relaxed the cell's atoms again at its volume, to 0.003 eV/Å, and found its force constants by perturbation theory, at 500 eV and Γ. They were interpolated to 4×4×4 wavevectors, with the long-ranged forces of the Born charges. A mode's diffusivity sums its couplings to the others by the heat flux, and we gave that sum's delta function a Gaussian's standard deviation of 1 meV, which is four spacings of the lower half of the modes. The modes have Bose–Einstein statistics, and the structure is frozen at every temperature. Anharmonicity, the long free paths of sound waves, any electrons' heat and a film's interfaces are left out.", "known_error": "It usually reads low, and it failed its check on films. For about 55 bulk oxide glasses at room temperature, it gave a median 0.8 of the measured value, and 0.65 to 1.1 for eight in ten. About a quarter of those were measured as diffusivities, which we multiplied by our own heat capacities. For 19 oxide and nitride films the median was 0.8 too, but that range was 0.5 to 1.6, and it predicted the changes between one laboratory's films no better than assuming none. In–Zn and In–Ga–Zn oxides read 0.45 to 0.75, and no oxide of Hf or Zr could be checked. Other temperatures are nearly unchecked, and the cold values can be much lower still, as Si₃N₄'s was at 100 K.", "cautions": ["Some of these results are doubtful; see the notes after them."], "at_300_k_w_per_m_k": 0.489, "along_x_y_and_z_at_300_k_w_per_m_k": [0.461, 0.504, 0.503], "by_temperature_w_per_m_k": {"100 K": 0.309, "150 K": 0.383, "200 K": 0.43, "250 K": 0.464, "300 K": 0.489, "400 K": 0.524, "500 K": 0.544, "600 K": 0.557}, "notes_on_the_results": {"cautions": ["In this cell, some interpolated modes away from Γ are imaginary, and are left out."]}}, "dielectric_response": {"method": "Perturbation theory in r²SCAN+rVV10 by our DFT code, on a shifted 2×2×2 mesh, with the ions' part from the harmonic modes at Γ. One soft mode can dominate that part in a cell.", "known_error": "These weren't themselves checked against measurements. In 356 oxide cells both constants were a median 2% above those of a method in VASP, whose static constant erred by about 25% against measured oxides. That one was 1.6 to 1.8 times too high for five of nine films with much La or Zr, and only 0.4 to 0.6 of the four highest measured constants, those of Nb₂O₅, SrTa₂O₆, LaLuO₃ and a bismuth borate.", "electronic_dielectric_constant": 3.18, "static_dielectric_constant": 9.07, "mean_born_charges_e": {"Ge": 3.47, "O": -1.8, "Sn": 4.01, "W": 4.57}}, "run_times": ["r²SCAN+rVV10 relaxation, perturbation theory with a field and Allen–Feldman sums in our DFT code (102 atoms): 917 s on 16 vCPUs (AMD EPYC)."]}